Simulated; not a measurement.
{"formula": "AuSe", "space_group": "I4/m", "property": "relaxed structure and formation energy", "method": {"name": "r²SCAN+rVV10", "program": "dft"}, "notes": ["A learned potential took the relaxation's first steps, and DFT finished it. No distortion of lower symmetry was looked for, except any that an order of spins or orbitals brings, so the crystal may be unstable against one.", "The values with spin–orbit coupling rest on a further run, with no atom moved. All the others leave it out.", "The hull is built from a list of measured and predicted phases of these elements, in the same method. Most of those were relaxed by a learned potential and then loosely by DFT, which in a few left the potential's cell as it was.", "In our tests the cohesive energies of 22 transition metals missed by 0.4 eV per atom on average, and a compound carries its elements' errors in proportion.", "The states at the Fermi level are averaged over about 0.1 eV.", "The formation energy is relative to fcc Au and trigonal Se."], "structure": {"cell": {"a": 8.46, "c": 5.286}, "sites": [["Au", "8h", 0.0796, 0.2812, 0], ["Se", "8h", 0.2045, 0.6364, 0]], "relaxed_in": "r²SCAN+rVV10", "before_relaxation": {"source": "a calculated one from the Alexandria database", "space_group": "I4/m", "cell": {"a": 8.83, "c": 5.323}, "sites": [["Au", "8h", 0.087, 0.2803, 0], ["Se", "8h", 0.1884, 0.6421, 0]]}}, "values": {"formation_energy_eV_per_atom": -0.014, "energy_above_hull_meV_per_atom": 74, "cohesive_energy_eV_per_atom": 3.27, "band_gap_eV": 0.0, "states_at_fermi_level_per_eV_per_atom": 0.25, "unenhanced_sommerfeld_coefficient_mJ_per_K2_per_mol_of_atoms": 0.6, "density_g_per_cm3": 9.69, "volume_Å3_per_atom": 23.64, "magnetic_order": "none", "formation_energy_with_spin_orbit_eV_per_atom": -0.007, "band_gap_with_spin_orbit_eV": 0.0, "states_at_fermi_level_with_spin_orbit_per_eV_per_atom": 0.26, "dimensions_of_bonding": 3, "is_polar": false, "nearest_neighbours_Å": {"Au–Se": 2.49}, "neighbours": {"Au": "5 Se (4 at 2.49 to 2.69 and 1 at 3.19 Å)", "Se": "5 Au (4 at 2.49 to 2.69 and 1 at 3.19 Å)"}, "shortest_distances_of_other_pairs_Å": {"Au–Au": 3.5}, "lowest_mixture_of_other_formulas": [{"formula": "AuSe2", "space_group": "Pma2", "share_of_atoms": 0.75, "formation_energy_eV_per_atom": -0.044, "structure_is_by_analogy": true}, {"formula": "Au", "share_of_atoms": 0.25}], "energy_above_that_mixture_meV_per_atom": 19}, "measured": ["Measured on AuSe (β, C2/m): band gap 0.7 eV (bulk).", "Measured on AuSe (α, C2/m): band gap 0.6 eV (bulk).", "Measured on AuSe (C2/m): formation enthalpy -7.95 kJ/mol (powder, 298.15 K, Knudsen effusion vapour pressure).", "Measured on AuSe (C2/m): formation enthalpy -9.008 kJ/mol.", "Measured on AuSe (C2/m): formation enthalpy -8.36 kJ/mol (with 3–5% of the gold replaced by silver, at 298 K, by solid-state galvanic cells).", "Measured on AuSe (C2/m): volume 23.11 Å³/atom (diffraction).", "Measured on AuSe (C2/m): volume 23.02 Å³/atom (diffraction)."], "notes_on_the_results": {"notes": ["Through its 5 Se, Au shares edges with 7 Au, and corners with 6 Au (Au–Se–Au 89 to 176°).", "The crystal lies 74 meV per atom above another structure of this formula, a measured one (COD 1510294) in space group C2/m. That structure has a formation energy of −0.088 eV per atom and 23.4 Å³ per atom, and is listed with 4 atoms in its primitive cell. On its own mesh of k-points, that structure's gap is zero in r²SCAN+rVV10.", "No lower state came from starting with parallel spins."], "on_the_method": {"known_error": "On compounds with a large volume per atom in our tests, it missed measured formation enthalpies by 0.06 eV per atom and volumes by 1.7% on average. Its competing phases and elements may have used any of our builds. Put on one zero, their energies agreed within 0.13 meV per atom in nine of ten, but about one magnetic run in fifty ended in another state."}}, "run_times": {"relaxation_and_ground_state": ["The learned potential PET-MAD, first guess at the structure, which DFT may not use (8 atoms): 10 s on 4 vCPUs (Intel Xeon).", "r²SCAN+rVV10 single point, 4 runs (8 atoms): from 12 s (45 k-points, spin-polarised) to 18 s (180 k-points, light settings) on 4 vCPUs (Intel Xeon), summing to 58 s.", "r²SCAN+rVV10 single point (8 atoms, 500 k-points): 7 s on 16 vCPUs (Intel Xeon).", "r²SCAN+rVV10 relaxation (8 atoms, 180 k-points, 7 steps): 6 s on 16 vCPUs (AMD EPYC).", "r²SCAN+rVV10 single point with band energies (8 atoms, 256 k-points, bands at 191 k-points): 21 s on 16 vCPUs (Intel Xeon).", "r²SCAN+rVV10 single point with density of states (8 atoms, 6×6×6 k-mesh, 12×12×12 k-mesh for the density of states): 8 s on 16 vCPUs (Intel Xeon).", "r²SCAN+rVV10+SOC single point with density of states (8 atoms, 6×6×6 k-mesh, 12×12×12 k-mesh for the density of states): 34 s on 16 vCPUs (Intel Xeon).", "Together these used 25 vCPU-minutes."]}}